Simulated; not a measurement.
{"formula": "LiLuF4", "space_group": "I4_1/a", "property": "large polarons", "method": {"name": "r²SCAN, by Fröhlich's model and Feynman's solution of it, from the band masses, the Born charges and the vibrations at Γ", "program": "dft", "known_error": "In our tests on six simple semiconductors and halides, the electrons' coupling lay within 20% of the value that follows from measurements in five (listed by Devreese, arXiv:cond-mat/0004497) and was half of it in CuCl (whose measured phonon we took from memory), and holes, edges of d or f bands and compounds of Pb, Bi or Po weren't tested."}, "notes": ["Masses are in electron masses, at the polar phonons' energy from each band edge, and α is the Fröhlich coupling. The model leaves out short-range forces, which can trap a carrier whatever its α.", "Here k is in the reciprocal vectors of the cell that is given.", "The remaining notes are on the crystal's structure and ground state.", "r²SCAN puts Lu's filled 4f levels above fluorine's 2p band, so a fluoride's gap can be too narrow in r²SCAN. In our tests two Lu fluorides' gaps lay 1.2 to 1.3 eV under those with Y in place of Lu, against 0.2 to 0.3 in HSE06.", "The gap of a halide in r²SCAN is typically 25 to 35% too narrow, by our tests."], "structure": {"origin_choice": 2, "cell": {"a": 5.11, "c": 10.511}, "sites": [["Li", "4a", 0, 0.25, 0.125], ["Lu", "4b", 0, 0.25, 0.625], ["F", "16f", 0.1665, 0.033, 0.7942]], "relaxed_in": "r²SCAN", "starting_structure": "a calculated one from the Materials Project"}, "values": {"electron_frohlich_coupling": 3.71, "electron_polaron_binding_meV": 216, "electron_polaron_mass_m_e": 1.3, "hole_frohlich_coupling": null, "hole_polaron_binding_meV": null, "hole_polaron_mass_m_e": null, "mean_longitudinal_polar_phonon_meV": 55}, "ground_state": {"method": "r²SCAN", "program": "dft", "energy_above_hull_meV_per_atom": 0, "magnetic_order": "none"}, "notes_on_the_results": {"notes": ["ε∞ is 2.28 and ε₀ is 7.63, and 1/ε∞ − 1/ε₀, as a mean over directions, is 0.308. The longitudinal polar modes that screen most lie between 27 and 72 meV.", "Electrons, at Γ: the conductivity mass is 0.57, and α uses ⟨√m⟩² = 0.57. Summed over the polar modes, α is 3.71, and with a mean phonon of 55 meV the length √(ħ/2mω) is 11.0 Å. The polaron is bound by 216 meV, and its mass is 1.3.", "Holes, at a point near k = (0.53, 0.19, 0): their bands are flat in some direction, so they have no mass, and the model doesn't apply.", "The remaining notes are on the crystal's structure and ground state.", "The crystal's relaxation began in space group C2/c with 12 atoms in the primitive cell, and ended within 0.03 Å of the higher symmetry of space group I4_1/a."]}, "run_times": {"this_property": ["r²SCAN DFPT Γ-point phonons, permittivity and Born charges with their ground state (12 atoms, 75 k-points, further k-points of its own for the field's response): 16 s on 16 vCPUs (AMD EPYC).", "r²SCAN single point with band energies, 2 runs (12 atoms, 75 k-points): 5 s (bands at 1 k-point) and 13 s (bands at 56 k-points) on 4 vCPUs (AMD EPYC).", "r²SCAN single point with band energies (12 atoms, 75 k-points, bands at 197 k-points): 14 s on 16 vCPUs (AMD EPYC).", "Together these used 9.2 vCPU-minutes."]}}